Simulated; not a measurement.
{"formula": "Bi2CoTiO6", "space_group": "R3", "property": "a calculation that gave no result", "of": {"calculation": "a slab", "settings": {"faces": 3, "most_electrons": 3000, "hybrid_electrons": 1650, "states": true, "thickness": 12, "hybrid": true}, "face": "(1 0 -1 1)"}, "method": {"name": "a slab, for the crystal as relaxed in r²SCAN+U (U = 2.3 eV on Co and 1.4 eV on Ti)", "program": "dft"}, "notes": ["The remaining notes are on the crystal's structure and ground state.", "In our tests on oxides, the gap in r²SCAN with a U missed measured ones by 0.5 eV on average, and was about as often too wide as too narrow.", "With spin–orbit coupling a gap in r²SCAN+U is usually too narrow, so it needn't be nearer the real one than the gap without.", "r²SCAN+U can choose the wrong magnetic order, or give one to a crystal that really has none."], "caution": "Some of these results are doubtful; see the notes after them.", "structure": {"cell": {"a": 5.615, "c": 13.967}, "sites": [["Bi", "3a", 0, 0, 0], ["Bi", "3a", 0, 0, 0.4952], ["Co", "3a", 0, 0, 0.7211], ["Ti", "3a", 0, 0, 0.2188], ["O", "9b", 0.1006, 0.7342, 0.7835], ["O", "9b", 0.1029, 0.337, 0.2808]], "relaxed_in": "r²SCAN+U (U = 2.3 eV on Co and 1.4 eV on Ti)", "starting_structure": "a calculated one from the Alexandria database"}, "ground_state": {"method": "r²SCAN+U", "program": "dft", "energy_above_hull_meV_per_atom": 22, "magnetic_order": "antiferromagnetic"}, "notes_on_the_results": {"notes": ["Those differ slightly, which adds to the error of any difference between the runs, and can by itself fail a check.", "The slab of (1 0 -1 1) gave no values. A run needed more time or memory than it was given."]}, "run_times": {"this_calculation": ["The learned potential PET-OMat, first guess at the structure, which DFT may not use (20 atoms): 14 s on 4 vCPUs (Intel Xeon).", "The learned potential PET-OMat, screening and relaxations of candidate slabs, 5 runs: from 65 s (at most 96 atoms, 1 face) to 5.7 min (at most 200 atoms, 6 faces) on 16 vCPUs, summing to 12 min.", "r²SCAN+U single point, with its SCF unconverged, 3 runs (100 atoms, spin-polarised, cell with vacuum): from 58 min (8 k-points) to 2.8 h (12 k-points) on 16 vCPUs (Intel Xeon), summing to 5.8 h.", "r²SCAN+U single point (100 atoms, 8 k-points, spin-polarised, cell with vacuum): 2.2 h on 32 vCPUs (Intel Xeon).", "r²SCAN+U single point, 2 runs (20 atoms, spin-polarised): 78 s (48 k-points) and 87 s (56 k-points) on 4 vCPUs (Intel Xeon).", "r²SCAN+U single point, 12 runs (spin-polarised): from 32 s (20 atoms, 72 k-points) to 17 min (120 atoms, 8 k-points, cell with vacuum) on 16 vCPUs (Intel Xeon), summing to 93 min.", "r²SCAN+U single point, 2 runs (120 atoms, 40 k-points, spin-polarised, cell with vacuum): 32 min each on 32 vCPUs (Intel Xeon).", "r²SCAN+U single point, out of memory, 2 runs (100 atoms, spin-polarised, cell with vacuum): 8 s (12 k-points) and 24 s (50 k-points) on 32 vCPUs (Intel Xeon).", "r²SCAN+U relaxation in a fixed cell, 3 runs (spin-polarised): from 49 s (20 atoms, 72 k-points, 6 steps) to 12 min (120 atoms, 6 k-points, cell with vacuum, 8 steps) on 16 vCPUs (Intel Xeon), summing to 17 min.", "r²SCAN+U single point with band energies (120 atoms, 8 k-points, bands at 22 k-points, spin-polarised, cell with vacuum): 12 min on 16 vCPUs (Intel Xeon).", "r²SCAN+U single point with band energies (20 atoms, 32 k-points, bands at 1 k-point, spin-polarised): 34 s on 4 vCPUs (Intel Xeon).", "HSE06 single point with band energies (20 atoms, 32 k-points, bands at 2 k-points, spin-polarised): 2.2 min on 16 vCPUs (AMD EPYC).", "HSE06 single point (80 atoms, 3 k-points, spin-polarised, cell with vacuum): 2.4 h on 32 vCPUs (Intel Xeon).", "Together these used 311 vCPU-hours."]}}